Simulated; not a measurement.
{"case": "Ga in place of Ge or Si at the interface of SiO₂ on Si₀.₇₅Ge₀.₂₅(001)", "method": "The results below are calculated by density functional theory, and not measured. Each follows the name of its functional. The learned potential PET-MAD relaxed 352 starting structures. From its lowest and displacements of the best, r²SCAN in our DFT code (PAW, 500 eV, Gaussian smearing of 0.1 eV) relaxed 33 to 0.02 eV/Å on a shifted 3×3 k-mesh, and gave the listed sites' values on 5×5. The slab has a dipole correction. Its two ends are held, at the distance that PET-MAD's relaxation or else the clean cell gave, unless r²SCAN's stress across it was over 0.3 GPa and so reset that. HSE06, also in our DFT code, ran on the whole cell at r²SCAN's structures. Its value is its difference from r²SCAN on 3×3, added to r²SCAN's. Taking that on 2×2 instead moves the energies and shifts that are given by up to 0.04 eV. For the lower density, only each region's lowest site, and any undistorted rival of a distorted one, were relaxed again by r²SCAN in a wider cell, with spin where they had it and values on 3×3. The meshes leave a change of under about 0.03 eV between the densities unresolved. A site has spin only where a moment is given. Nothing has spin–orbit coupling.", "check_against_measurements": "This method failed its check against measurements: at Si/SiO₂, r²SCAN missed six segregation energies from silicon's interior by 0.46 eV (root mean square), binding all five donors and acceptors 0.4 to 0.5 eV too weakly, and HSE06 did no better. Four energies that involve the oxide's interior put the dopant 2.5 to 4.6 eV too high there, and five potential steps missed measured changes in the band offset, mostly at unknown densities of dopant, by 1.06 eV, against 0.64 eV for guessing no change. No measurement tested the offsets themselves, which site is lowest, or any interface but SiO₂ on Si and on SiC.", "numerical_checks": "In 13 cases at insulators, r²SCAN single points in VASP came within 0.06 eV of our DFT code's for one segregation energy each and any shift, and a finer k-mesh moved those by up to 0.03 eV. A longer search found one lower site for that energy, of N by 0.18 eV, and a form of Se in Si that only a dense sheet can take.", "limits": "This is one ordered interface at 0 K, with one dopant atom in each cell. It has no steps, dislocations, vacancies, clusters or second phases, which can dominate a real sample, and nothing tests whether so much of the dopant would dissolve.", "interface": "Calculated figures here are r²SCAN's, unless another method is named. The slab has 29 Å of Si₀.₇₅Ge₀.₂₅(001), at r²SCAN's lattice constant (a = 5.495 Å), under 17 Å of SiO₂. The Si₀.₇₅Ge₀.₂₅ is an ordered stand-in for the random alloy, in which every atom has one Ge and three Si neighbours. Its planes come in pairs, alternately of pure Si and half Ge, and it ends in one plane of pure Si, so no Ge bonds to O. The oxide is one small network of SiO₄ tetrahedra, of about 2.2 g/cm³ on average, which stands in for the glass but repeats with the cell. The middle of its widest cage is about 3.0 Å from the nearest atom. No bond dangles, and hydrogen closes both outer faces. The cell has four Si atoms that bond both to O and to the semiconductor, with which they are counted. They lie in one plane, and each has two O neighbours. Two O atoms each bridge two of them. It is from 144 networks that were annealed by switching bonds under a model of springs. Of the denser ones, the learned potential PET-MAD picked and annealed four of low energy, and r²SCAN's energies chose among those. A real interface has many local structures, and this is only one. It was relaxed in r²SCAN with its top free, and its outer atoms at both ends are held from then on. Two dozen coolings of 3 ps with PET-MAD, which began at 700 to 1900 K, all returned to it.", "definitions": "The segregation energy is that of the cell with Ga on the lowest site found at the interface, less that with it on the lowest found in one side's interior, both in place of Ge or Si. It is negative where the dopant prefers the interface, which reaches from about 3.9 Å under the boundary to 2.7 Å over it. The boundary is the height at which Si₀.₇₅Ge₀.₂₅, below, meets SiO₂. The energies in sites count from that lowest site at the interface. Every cell is neutral and has one dopant, so in an interior too the dopants form a sheet. Its carriers can pass to the other side, 1 to 2 nm away, so that reference isn't a bulk crystal's at a set Fermi level. The shift, or potential step, is the rise that the dopant gives to the bands of SiO₂ against those of Si₀.₇₅Ge₀.₂₅, from the electrostatic potential at each side's deep atoms. Ga was also tried in place of O or as an interstitial, with DFT only where the potential put that near the lowest. Sites that replace different atoms are compared at the chemical potentials that the crystals Si, Ge and SiO₂ set, which is the oxygen-poor limit, with silica or germania in the quartz form.", "warnings": ["Some of these results are doubtful; see the notes after them."], "dopant_density_in_1e14_per_cm2": 1.66, "segregation_energy_eV": {"from the interior of Si₀.₇₅Ge₀.₂₅": {"r2SCAN": -0.06, "HSE06": -0.08}, "from the interior of SiO₂": {"r2SCAN": null, "HSE06": null}}, "potential_step_eV": {"r2SCAN": 0.3, "HSE06": 0.28}, "lowest_site_at_the_interface": {"relaxed_in": "r2SCAN", "place": "the third atomic layer of Si₀.₇₅Ge₀.₂₅", "sort": "in place of Si", "height_over_the_boundary_A": -3.2, "neighbours": "3 Si at 2.38 to 2.42 Å and 1 Ge at 2.40 Å", "replaces_atom": 12}, "partition_energy_eV": {"inside SiO₂ less inside Si₀.₇₅Ge₀.₂₅": {"r2SCAN": null, "HSE06": null}}, "at_a_lower_density_in_r2SCAN": {"dopant_density_in_1e14_per_cm2": 0.83, "segregation_energy_eV": {"from the interior of Si₀.₇₅Ge₀.₂₅": -0.04, "from the interior of SiO₂": null}, "potential_step_eV": 0.22, "neighbours_at_the_interface": "3 Si at 2.39 to 2.42 Å and 1 Ge at 2.41 Å"}, "sites": [{"relaxed_in": "r2SCAN", "place": "the interior of Si₀.₇₅Ge₀.₂₅", "sort": "in place of Ge", "height_over_the_boundary_A": -14.2, "neighbours": "3 Si at 2.38 Å and 1 Ge at 2.42 Å", "replaces_atom": 43, "counts_as_the_interface": false, "energy_eV": {"r2SCAN": 0.08}}, {"relaxed_in": "r2SCAN", "place": "the interior of Si₀.₇₅Ge₀.₂₅", "sort": "in place of Si", "height_over_the_boundary_A": -11.4, "neighbours": "3 Si at 2.38 Å and 1 Ge at 2.42 Å", "replaces_atom": 36, "counts_as_the_interface": false, "energy_eV": {"r2SCAN": 0.06, "HSE06": 0.08}}, {"relaxed_in": "r2SCAN", "place": "the sixth atomic layer of Si₀.₇₅Ge₀.₂₅", "sort": "in place of Si", "height_over_the_boundary_A": -7.3, "neighbours": "3 Si at 2.38 Å and 1 Ge at 2.41 Å", "replaces_atom": 22, "counts_as_the_interface": false, "energy_eV": {"r2SCAN": 0.04}}, {"relaxed_in": "r2SCAN", "place": "the third atomic layer of Si₀.₇₅Ge₀.₂₅", "sort": "in place of Si", "height_over_the_boundary_A": -3.2, "neighbours": "3 Si at 2.35 to 2.41 Å and 1 Ge at 2.41 Å", "replaces_atom": 10, "counts_as_the_interface": true, "energy_eV": {"r2SCAN": 0.04}, "potential_step_eV": {"r2SCAN": 0.3}}, {"relaxed_in": "r2SCAN", "place": "the third atomic layer of Si₀.₇₅Ge₀.₂₅", "sort": "in place of Si", "height_over_the_boundary_A": -3.2, "neighbours": "3 Si at 2.38 to 2.42 Å and 1 Ge at 2.40 Å", "replaces_atom": 12, "counts_as_the_interface": true, "energy_eV": {"r2SCAN": 0.0, "HSE06": 0.0}, "potential_step_eV": {"r2SCAN": 0.3, "HSE06": 0.28}}, {"relaxed_in": "r2SCAN", "place": "the third atomic layer of Si₀.₇₅Ge₀.₂₅", "sort": "in place of Ge", "height_over_the_boundary_A": -3.2, "neighbours": "3 Si at 2.37 to 2.42 Å and 1 Ge at 2.43 Å", "replaces_atom": 11, "counts_as_the_interface": true, "energy_eV": {"r2SCAN": 0.02, "HSE06": 0.03}, "potential_step_eV": {"r2SCAN": 0.33, "HSE06": 0.3}}, {"relaxed_in": "r2SCAN", "place": "the second atomic layer of Si₀.₇₅Ge₀.₂₅", "sort": "in place of Si", "height_over_the_boundary_A": -1.9, "neighbours": "3 Si at 2.37 to 2.40 Å and 1 Ge at 2.39 Å", "replaces_atom": 8, "counts_as_the_interface": true, "energy_eV": {"r2SCAN": 0.03}, "potential_step_eV": {"r2SCAN": 0.17}}, {"relaxed_in": "r2SCAN", "place": "the first atomic layer of Si₀.₇₅Ge₀.₂₅", "sort": "in place of Si", "height_over_the_boundary_A": -0.5, "neighbours": "2 O at 1.80 to 1.83 Å, 1 Si at 2.42 Å and 1 Ge at 2.50 Å", "replaces_atom": 3, "counts_as_the_interface": true, "energy_eV": {"r2SCAN": 1.03}, "potential_step_eV": {"r2SCAN": 0.94}}, {"relaxed_in": "r2SCAN", "place": "the interior of SiO₂", "sort": "in place of Si", "height_over_the_boundary_A": 7.0, "neighbours": "4 O at 1.81 to 1.82 Å", "replaces_atom": 104, "moment_muB": {"r2SCAN": 0.4}, "counts_as_the_interface": false, "energy_eV": {"r2SCAN": 4.59}, "raises_the_upper_ends_levels_against_the_lowers_by_eV": {"r2SCAN": 3.06}}, {"relaxed_in": "r2SCAN", "place": "the interior of SiO₂", "sort": "as an interstitial", "height_over_the_boundary_A": 8.0, "neighbours": "3 O at 2.75 to 3.18 Å and 2 Si at 3.80 to 3.95 Å", "moment_muB": {"r2SCAN": 0.8}, "counts_as_the_interface": false, "energy_eV": {"r2SCAN": 1.95}, "raises_the_upper_ends_levels_against_the_lowers_by_eV": {"r2SCAN": -1.35}}, {"relaxed_in": "r2SCAN", "place": "the interior of SiO₂", "sort": "as an interstitial", "height_over_the_boundary_A": 9.0, "neighbours": "2 O at 2.57 to 2.79 Å and 2 Si at 3.64 to 3.68 Å", "moment_muB": {"r2SCAN": 0.9}, "counts_as_the_interface": false, "energy_eV": {"r2SCAN": 1.97}, "raises_the_upper_ends_levels_against_the_lowers_by_eV": {"r2SCAN": -1.27}}, {"relaxed_in": "r2SCAN", "place": "the interior of SiO₂", "sort": "in place of Si", "height_over_the_boundary_A": 9.0, "neighbours": "4 O at 1.78 to 1.82 Å", "replaces_atom": 102, "moment_muB": {"r2SCAN": 0.6}, "counts_as_the_interface": false, "energy_eV": {"r2SCAN": 4.68}, "raises_the_upper_ends_levels_against_the_lowers_by_eV": {"r2SCAN": 3.02}}], "change_in_an_electrons_potential_energy": {"about": "In r²SCAN, with the dopant on that lowest site: the median over the other atoms in slices of 4 Å, against the deep atoms of Si₀.₇₅Ge₀.₂₅.", "height_over_the_boundary_A": [-29, -27, -22, -18, -14, -10, -6, -2, 2, 6, 10, 14, 17], "eV": [-0.01, -0.01, 0.0, 0.01, 0.03, 0.08, 0.22, 0.27, 0.3, 0.3, 0.3, 0.3, 0.3]}, "why_null": ["For r²SCAN's segregation energy from SiO₂, HSE06's segregation energy from SiO₂, r²SCAN's partition energy, HSE06's partition energy and the lower density's energy from SiO₂: inside SiO₂ the dopant trades charge with Si₀.₇₅Ge₀.₂₅, so that its energy there is largely that of charging the slab, and depends on its depth."], "structures": {"about": "Cartesian positions in Å, both relaxed in r²SCAN. The doped one has the lowest site at the interface, and began from PET-MAD's relaxed structure. Atoms count from 1.", "cell": [[7.7711, 0.0, 0.0], [0.0, 7.7711, 0.0], [0.0, 0.0, 60.6034]], "boundary_z": 36.75, "held_atoms": [81, 82, 83, 84, 85, 86, 87, 88, 89, 90, 91, 92, 93, 94, 95, 96, 97, 98, 105, 108, 119, 120, 121, 122, 143, 144, 148, 149, 162], "clean": ["Si 6.078 1.898 36.127", "Si 5.504 5.897 36.236", "Si 1.533 2.021 36.239", "Si 2.359 5.740 36.272", "Ge 5.836 3.930 34.938", "Si 5.748 7.756 34.843", "Ge 1.997 7.765 35.046", "Si 1.937 3.900 34.893", "Ge 3.876 3.869 33.500", "Si 3.837 0.013 33.499", "Ge 0.017 7.734 33.572", "Si 0.004 3.924 33.527", "Si 3.872 1.922 32.124", "Si 3.852 5.846 32.146", "Si 0.005 1.953 32.203", "Si 7.770 5.821 32.138", "Si 5.842 1.911 30.825", "Si 5.811 5.859 30.816", "Si 1.918 1.970 30.807", "Si 1.929 5.806 30.785", "Ge 5.847 3.883 29.454", "Si 5.804 0.002 29.433", "Ge 1.953 0.007 29.431", "Si 1.906 3.882 29.422", "Ge 3.862 3.880 28.041", "Si 3.898 0.006 28.034", "Ge 7.741 7.770 28.027", "Si 0.003 3.886 28.028", "Si 3.880 1.925 26.657", "Si 3.880 5.846 26.668", "Si 7.759 1.962 26.656", "Si 7.761 5.809 26.655", "Si 5.819 1.923 25.308", "Si 5.818 5.848 25.312", "Si 1.935 1.964 25.314", "Si 1.938 5.807 25.317", "Ge 5.842 3.887 23.938", "Si 5.800 -0.001 23.937", "Ge 1.959 -0.001 23.943", "Si 1.917 3.886 23.939", "Ge 3.857 3.885 22.535", "Si 3.897 0.000 22.536", "Ge 7.744 7.770 22.538", "Si 0.013 3.886 22.538", "Si 3.879 1.923 21.163", "Si 3.879 5.848 21.163", "Si 7.766 1.962 21.165", "Si 7.766 5.809 21.164", "Si 5.823 1.923 19.818", "Si 5.823 5.847 19.818", "Si 1.937 1.962 19.817", "Si 1.937 5.809 19.816", "Ge 5.845 3.885 18.445", "Si 5.805 0.000 18.445", "Ge 1.959 0.000 18.444", "Si 1.919 3.885 18.444", "Ge 3.860 3.885 17.041", "Si 3.902 0.000 17.043", "Ge 7.745 0.000 17.041", "Si 0.016 3.885 17.043", "Si 3.882 1.923 15.669", "Si 3.882 5.848 15.670", "Si 7.768 1.963 15.669", "Si 7.768 5.808 15.669", "Si 5.825 1.925 14.323", "Si 5.825 5.846 14.323", "Si 1.940 1.960 14.323", "Si 1.940 5.811 14.323", "Ge 5.845 3.886 12.947", "Si 5.808 0.000 12.954", "Ge 1.960 0.000 12.947", "Si 1.923 3.885 12.955", "Ge 3.858 3.886 11.545", "Si 3.908 0.000 11.554", "Ge 7.743 0.000 11.545", "Si 0.022 3.886 11.554", "Si 3.885 1.919 10.178", "Si 3.885 5.852 10.178", "Si 7.771 1.967 10.179", "Si 7.771 5.805 10.179", "Si 5.828 1.943 8.837", "Si 5.828 5.828 8.837", "Si 1.943 1.943 8.837", "Si 1.943 5.828 8.837", "Ge 5.828 3.886 7.463", "Si 5.828 0.000 7.463", "Ge 1.943 0.000 7.463", "Si 1.943 3.886 7.463", "H 4.639 3.886 6.500", "H 7.017 3.886 6.500", "H 6.982 0.000 6.528", "H 4.674 0.000 6.528", "H 3.132 0.000 6.500", "H 0.754 0.000 6.500", "H 0.789 3.886 6.528", "H 3.097 3.886 6.528", "Si 1.679 1.050 52.481", "Si 4.828 1.709 52.430", "Si 5.708 2.618 49.634", "Si 2.192 5.309 46.961", "Si 3.246 2.500 47.759", "Si 3.583 0.050 45.852", "Si 0.408 5.369 44.372", "Si 7.330 2.585 43.674", "Si 5.673 6.697 53.103", "Si 6.471 5.452 39.114", "Si 0.848 1.687 49.644", "Si 0.660 5.864 52.518", "Si 1.592 6.128 39.198", "Si 4.865 2.544 41.708", "Si 6.780 0.115 45.520", "Si 2.473 6.893 43.010", "Si 6.314 5.527 50.450", "Si 2.009 1.757 41.981", "Si 6.105 2.251 39.030", "Si 1.358 1.457 39.128", "Si 4.096 5.524 40.944", "Si 0.080 6.860 48.335", "H 1.034 1.482 53.723", "H 5.145 3.003 53.045", "H 1.519 4.835 53.103", "H 4.683 6.057 53.972", "O 3.940 5.775 36.702", "O 4.717 2.308 48.401", "O 1.003 2.541 42.951", "O 2.837 7.581 44.433", "O 5.131 1.861 40.260", "O 1.892 7.709 39.144", "O 7.511 1.467 39.168", "O 3.085 1.431 46.548", "O 4.602 4.114 41.515", "O 1.657 0.186 42.106", "O 6.360 3.845 39.051", "O 3.552 1.943 42.427", "O 3.183 6.577 46.803", "O 2.723 5.399 40.089", "O 7.180 4.125 44.143", "O 6.387 6.038 37.602", "O 1.572 5.553 37.682", "O 1.473 5.628 43.175", "O 5.177 0.104 45.642", "O 5.400 1.847 37.623", "O 7.171 6.200 53.504", "O 1.528 7.214 52.289", "O 1.319 5.033 45.647", "O 7.261 1.541 44.912", "O 7.687 1.903 36.373", "O 5.601 0.539 53.247", "O 3.244 1.429 52.516", "O 1.869 2.241 40.446", "O 3.824 6.472 42.227", "O 2.107 2.334 48.888", "O 0.114 5.846 39.786", "O 5.560 4.151 50.108", "O 0.990 1.846 51.244", "O 6.501 6.344 49.065", "O 0.839 0.116 49.308", "O 1.996 2.160 37.808", "O 0.016 5.309 51.121", "O 6.138 2.252 42.645", "O 7.269 6.691 44.551", "O 5.406 6.317 51.535", "O 7.231 2.360 49.160", "O 7.463 7.628 46.965", "O 3.104 4.016 47.231", "O 1.102 5.622 48.117", "O 5.280 6.094 40.001", "O 5.322 1.673 50.885"], "doped": ["Si 6.070 1.912 36.098", "Si 5.499 5.903 36.218", "Si 1.529 2.035 36.212", "Si 2.372 5.738 36.254", "Ge 5.829 3.945 34.898", "Si 5.763 7.757 34.783", "Ge 1.967 7.760 34.977", "Si 1.959 3.910 34.860", "Ge 3.882 3.865 33.483", "Si 3.834 0.012 33.457", "Ge 0.007 7.736 33.493", "Ga 0.011 3.935 33.500", "Si 3.867 1.927 32.073", "Si 3.852 5.838 32.095", "Si -0.006 1.955 32.104", "Si 7.767 5.832 32.032", "Si 5.830 1.898 30.757", "Si 5.802 5.871 30.747", "Si 1.916 1.958 30.743", "Si 1.934 5.819 30.718", "Ge 5.840 3.882 29.394", "Si 5.785 0.003 29.348", "Ge 1.970 0.009 29.347", "Si 1.907 3.882 29.363", "Ge 3.859 3.882 27.976", "Si 3.897 0.006 27.939", "Ge 7.740 7.770 27.967", "Si 0.001 3.886 27.972", "Si 3.878 1.933 26.583", "Si 3.878 5.840 26.592", "Si 7.758 1.964 26.595", "Si 7.760 5.808 26.595", "Si 5.821 1.926 25.240", "Si 5.820 5.846 25.244", "Si 1.930 1.967 25.246", "Si 1.932 5.805 25.248", "Ge 5.844 3.887 23.868", "Si 5.800 0.000 23.871", "Ge 1.956 0.000 23.878", "Si 1.913 3.886 23.868", "Ge 3.856 3.886 22.467", "Si 3.896 0.000 22.470", "Ge 7.743 7.771 22.469", "Si 0.013 3.887 22.463", "Si 3.878 1.923 21.094", "Si 3.878 5.849 21.094", "Si 7.765 1.961 21.093", "Si 7.765 5.811 21.092", "Si 5.822 1.923 19.745", "Si 5.821 5.849 19.745", "Si 1.937 1.962 19.745", "Si 1.937 5.810 19.744", "Ge 5.844 3.886 18.372", "Si 5.803 0.001 18.370", "Ge 1.959 0.001 18.369", "Si 1.918 3.886 18.371", "Ge 3.859 3.886 16.966", "Si 3.901 0.001 16.966", "Ge 7.744 0.000 16.965", "Si 0.015 3.886 16.968", "Si 3.882 1.923 15.592", "Si 3.882 5.848 15.592", "Si 7.767 1.963 15.592", "Si 7.767 5.809 15.592", "Si 5.825 1.926 14.244", "Si 5.825 5.846 14.245", "Si 1.939 1.961 14.245", "Si 1.939 5.811 14.245", "Ge 5.845 3.886 12.867", "Si 5.808 0.000 12.874", "Ge 1.960 0.000 12.867", "Si 1.922 3.886 12.874", "Ge 3.857 3.886 11.464", "Si 3.908 0.000 11.473", "Ge 7.743 0.000 11.464", "Si 0.022 3.886 11.472", "Si 3.885 1.919 10.096", "Si 3.885 5.852 10.096", "Si 7.771 1.967 10.095", "Si 7.771 5.805 10.095", "Si 5.828 1.943 8.752", "Si 5.828 5.828 8.752", "Si 1.943 1.943 8.752", "Si 1.943 5.828 8.752", "Ge 5.828 3.886 7.378", "Si 5.828 0.000 7.378", "Ge 1.943 0.000 7.378", "Si 1.943 3.886 7.378", "H 4.639 3.886 6.415", "H 7.017 3.886 6.415", "H 6.982 0.000 6.443", "H 4.674 0.000 6.443", "H 3.132 0.000 6.415", "H 0.754 0.000 6.415", "H 0.789 3.886 6.443", "H 3.097 3.886 6.443", "Si 1.679 1.050 52.481", "Si 4.828 1.709 52.430", "Si 5.707 2.617 49.632", "Si 2.188 5.300 46.950", "Si 3.246 2.493 47.752", "Si 3.586 0.042 45.839", "Si 0.408 5.358 44.360", "Si 7.331 2.574 43.654", "Si 5.673 6.697 53.103", "Si 6.468 5.437 39.082", "Si 0.848 1.683 49.640", "Si 0.660 5.864 52.518", "Si 1.590 6.108 39.177", "Si 4.866 2.533 41.685", "Si 6.783 0.106 45.507", "Si 2.478 6.883 42.995", "Si 6.314 5.527 50.448", "Si 2.009 1.745 41.961", "Si 6.098 2.234 39.001", "Si 1.352 1.439 39.108", "Si 4.098 5.512 40.920", "Si 0.080 6.856 48.328", "H 1.034 1.482 53.723", "H 5.145 3.003 53.045", "H 1.519 4.835 53.103", "H 4.683 6.057 53.972", "O 3.938 5.886 36.703", "O 4.716 2.306 48.399", "O 1.004 2.529 42.932", "O 2.847 7.577 44.415", "O 5.128 1.850 40.236", "O 1.881 7.690 39.133", "O 7.506 1.457 39.146", "O 3.089 1.421 46.540", "O 4.610 4.104 41.491", "O 1.659 0.173 42.091", "O 6.340 3.831 39.002", "O 3.552 1.936 42.404", "O 3.180 6.566 46.784", "O 2.725 5.381 40.065", "O 7.180 4.114 44.120", "O 6.397 6.038 37.574", "O 1.573 5.546 37.655", "O 1.480 5.618 43.168", "O 5.180 0.093 45.634", "O 5.400 1.810 37.596", "O 7.171 6.200 53.504", "O 1.528 7.214 52.289", "O 1.308 5.018 45.642", "O 7.261 1.531 44.895", "O 7.682 1.915 36.339", "O 5.601 0.539 53.247", "O 3.244 1.429 52.516", "O 1.865 2.225 40.424", "O 3.825 6.460 42.204", "O 2.106 2.327 48.880", "O 0.114 5.811 39.761", "O 5.561 4.151 50.107", "O 0.992 1.843 51.240", "O 6.501 6.341 49.061", "O 0.836 0.112 49.302", "O 1.991 2.134 37.785", "O 0.015 5.310 51.120", "O 6.141 2.239 42.622", "O 7.270 6.681 44.538", "O 5.406 6.317 51.535", "O 7.231 2.358 49.159", "O 7.466 7.621 46.954", "O 3.101 4.007 47.221", "O 1.104 5.618 48.111", "O 5.280 6.081 39.973", "O 5.321 1.673 50.884"]}, "notes_on_the_results": {"warnings": ["In r²SCAN a site in the second atomic layer of Si₀.₇₅Ge₀.₂₅ is only 0.03 eV over the interface's lowest and gives a shift of +0.17 eV, so the shift hangs on which is taken.", "The doped cell has a partly filled band. So its step includes the band bending in Si₀.₇₅Ge₀.₂₅ by any carriers that balance the dopant's charge, and isn't a change in the band offset."]}, "run_times": ["r²SCAN relaxation in our DFT code, 39 runs (168 to 336 atoms): 110 to 1,103 s each on 16 vCPUs (AMD EPYC, Intel Xeon).", "search of the dopant's sites with the learned potential PET-MAD (168 atoms): 882 s on 16 vCPUs (AMD EPYC).", "r²SCAN single point in our DFT code, 28 runs (2 to 336 atoms): 8 to 326 s each on 16 vCPUs (AMD EPYC).", "r²SCAN single point in our DFT code, 6 runs (168 to 336 atoms): 247 to 590 s each on 32 vCPUs (AMD EPYC).", "HSE06 single point in our DFT code, 4 runs (168 atoms): 171 to 243 s each on 32 vCPUs (AMD EPYC).", "HSE06 single point in our DFT code, 6 runs (2 to 168 atoms): 9 to 164 s each on 16 vCPUs (AMD EPYC).", "r²SCAN band edges of a bulk crystal in our DFT code, 2 runs (8 atoms): 6 to 10 s each on 16 vCPUs (AMD EPYC).", "HSE06 band edges of a bulk crystal in our DFT code (8 atoms): 12 s on 16 vCPUs (AMD EPYC)."]}